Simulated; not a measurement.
{"formula": "Cu6SnWS8", "space_group": "F-43m", "property": "point defect", "of": {"defect": "S vacancy", "site": ["S", "16e", 0.3803, 0.3803, 0.3803]}, "method": {"name": "HSE06 supercell at one k-point, with the atoms held where r²SCAN left them after a search in PBEsol, and corrected for its size", "program": "VASP 6.6.1, with our DFT code for the band gap and the permittivities, and pydefect 0.10.1 for the correction", "known_error": "Seven anion vacancies' levels were 0.5 eV from measured ones on average."}, "notes": ["The remaining notes are on the crystal's structure and ground state.", "r²SCAN puts Cu's and Ag's filled d levels too high, so such a compound's gap is typically 0.6 to 1.1 eV too narrow, and can close."], "caution": "Some of these results are doubtful; see the notes after them.", "structure": {"cell": {"a": 10.808}, "sites": [["Cu", "24f", 0.2515, 0, 0], ["Sn", "4c", 0.25, 0.25, 0.25], ["W", "4a", 0, 0, 0], ["S", "16e", 0.3803, 0.3803, 0.3803], ["S", "16e", 0.8795, 0.8795, 0.8795]], "relaxed_in": "r²SCAN", "starting_structure": "a calculated one from the Materials Cloud three-dimensional crystals database, as copied in the data set Massive Atomic Diversity"}, "values": {"host_band_gap_eV": 1.6, "stable_charges": [0], "further_charges_may_be_stable": true, "transition_levels": []}, "ground_state": {"method": "r²SCAN", "program": "our DFT code", "energy_above_hull_meV_per_atom": 0, "magnetic_order": "none"}, "notes_on_the_results": {"notes": ["Charges from +2 to 0 were calculated, in a supercell of 64 atoms whose images lie 10.8 Å apart. There, at one mean-value k-point, away from Γ, VASP relaxed eight defect structures with PBEsol, and then, with r²SCAN, the best at each charge that the defect held. A relaxation stops, often at its first step in the second functional, once it is predicted to gain under 4 meV more in the first or 8 meV in the second, and that gain is counted. One that runs out of steps may have up to 50 meV left. The size correction (after Kumagai and Oba) uses a static permittivity of 8.4. Of two sites it is on the one that is lowest at a charge of +2, by 1.49 eV in PBEsol. Its other charges were started only there, and on another site its levels may differ.", "VASP then ran HSE06 on one of the defect's structures and on the perfect cell, with the atoms held. Those are the states that were stable in r²SCAN or might become so, and the hybrid hasn't tested any other charge. The valence-band top is the perfect cell's highest level, moved by r²SCAN's step from its k-point to the true top, and the gap of 1.6 eV is HSE06's by our DFT code. These values leave out spin–orbit coupling, which narrows the ground state's gap by 0.03 eV.", "The defect is neutral at every Fermi level, with no level found in the gap. No positive state was found to be stable in the gap. No negative state was found to be stable in the gap.", "Counting from the valence-band top, the study from r²SCAN's energies, in the same gap, has no level in the gap.", "At a charge of 0, its 3 nearest Cu (at first 2.30 Å away) move about 0.4 Å outwards, and its nearest Sn (at first 2.44 Å away) moves about 0.55 Å inwards.", "No run was made at a negative charge, since the search stops where PBEsol shows no level of the defect's own for more electrons, so such a state isn't ruled out.", "The remaining notes are on the crystal's structure and ground state.", "Learned potentials relaxed some other structures of this formula and put them higher, and DFT didn't calculate them, so one may still be lower."]}, "run_times": {"this_property": ["Our DFT code, r²SCAN single point (16 atoms, 3×3×3 k-mesh): 11 s on 4 vCPUs (AMD EPYC).", "Our DFT code, HSE06 single point (16 atoms, 4×4×4 k-mesh): 38 s on 16 vCPUs (AMD EPYC).", "Our DFT code, r²SCAN single point with band energies (16 atoms, 4×4×4 k-mesh, bands at 4 k-points): 13 s on 4 vCPUs (AMD EPYC).", "Our DFT code, r²SCAN DFPT Γ-point phonons, permittivity and Born charges with their ground state (16 atoms, 5×5×5 k-mesh, further k-points of its own for the field's response): 98 s on 16 vCPUs (AMD EPYC).", "pydefect, finite-size charge corrections, 6 runs: 2 s each on 4 vCPUs, summing to 12 s.", "Its runs, timed or not, include those on the perfect crystal, and the semilocal search for the defect's structures."]}}